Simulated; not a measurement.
{"formula": "Ca3Cu7Ga2", "space_group": "R-3m", "property": "optical response and colour of a metal", "method": {"name": "r²SCAN", "program": "dft", "known_error": "In our tests on 21 metals, its reflectance near 633 nm missed the measured one by 4 percentage points in the median, but by 19 to 28 in copper, TiN and AuAl₂, and in an earlier test by 38 in VN."}, "notes": ["The spectrum is that of independent particles, without local fields or spin–orbit coupling. The free electrons' damping isn't calculated, but taken as 0.1 eV. The transitions between bands are smeared by 0.1 eV, and their lifetimes, which would smooth peaks and dips, are left out.", "A reflectance is a flat surface's at normal incidence, and the colour is that of its mirror reflection in daylight. They and ε are means over polarisations. The film is free-standing and has that mean ε, and the sunlight is AM1.5G. The sphere is far smaller than the wavelength, and a value for a range is a mean over photon energy.", "r²SCAN puts the filled d bands of Cu too high, so any transitions from them begin too low, in a true metal by some tenths of an eV.", "The lowest plasmon is taken as the first energy at which ε₁ rises through zero with an ε₂ under 2, or under 5 if that zero is sharp. The strongest peak of energy loss can lie far higher. Over 8 eV ε₁ often grazes zero, so the plasmon can be many eV wide, and another zero could have counted. Its energy hasn't been tested against measurement."], "values": {"unscreened_plasma_energy_of_free_electrons_eV": 3.8, "polarisation_of_plasmon_and_onset": "none, as they are those of the mean ε", "lowest_plasmon_eV": 11.87, "interband_onset_eV": null, "reflectance_percent": {"450 nm": 57, "550 nm": 69, "633 nm": 71, "650 nm": 72}, "permittivity_at_633_nm": {"ε1": -12, "ε2": 12}, "interband_ε2": {"0.5 eV": 167, "0.75 eV": 77, "1 eV": 39, "1.25 eV": 25, "1.5 eV": 18, "2 eV": 12, "3 eV": 6.6, "5 eV": 5.3}, "plasmonic_quality_−ε1/ε2_at_633_nm": 1.0, "colour_CIELAB": {"L*": 86, "a*": -2, "b*": 10, "C*": 10}, "sunlight_absorbed_by_an_opaque_piece_percent": 27, "daylight_through_a_10_nm_film_percent": 35, "width_of_hyperbolic_range_eV": 0.0, "absorption_of_a_small_sphere_in_water_um2_per_um3": {"400 to 700 nm": 27, "700 to 1350 nm": 3.6}, "mean_interband_ε2_from_800_to_2500_nm": 55}, "structure": {"cell": {"a": 5.259, "c": 24.736}, "sites": [["Ca", "3a", 0, 0, 0], ["Ca", "6c", 0, 0, 0.1426], ["Cu", "3b", 0, 0, 0.5], ["Cu", "18h", 0.1636, 0.8364, 0.415], ["Ga", "6c", 0, 0, 0.331]], "relaxed_in": "r²SCAN", "starting_structure": "a calculated one from the Alexandria database"}, "ground_state": {"method": "r²SCAN", "program": "dft", "energy_above_hull_meV_per_atom": 65, "magnetic_order": "none"}, "notes_on_the_results": {"notes": ["The free electrons' plasma energy is 3.80 eV (3.8 across c and 3.9 along c). With the transitions between bands, the lowest plasmon lies at 11.87 eV, where the mean ε₁ rises through zero and ε₂, with the free electrons' part, is 0.92.", "Up to 8 eV, the mean ε₂ of the transitions between bands has a local peak of 6.0 at 4.6 eV. It is already over 1 at 0.3 eV, the lowest energy that is looked at, so no onset is given. A clear window, in which it stays under 1 just above the plasmon, is looked for only where the plasmon lies under 5 eV.", "At 633 nm, depending on the polarisation, it reflects 72% across c and 69% along c, a contrast of 3 points.", "Between 0.5 and 5 eV, a small sphere of it in water absorbs with its most prominent peak at 3.73 eV, where its cross-section for each volume is 71 μm² per μm³ and ε is −2.0 + 4.8i for the polarisation that absorbs most. By 5 eV that cross-section has risen further, to 86. The sphere's plasmon needs ε₁ near −3.5 and a small ε₂.", "From 0.33 eV to 0.47 eV, ε₁ is negative for one polarisation and positive for another. But to count as hyperbolic it has to be larger in size than ε₂ in both, and no such range is 0.05 eV wide. Within that stretch it comes nearest at 0.40 eV, where ε is −121 + 228i across c and 21 + 210i along c."]}, "run_times": {"this_property": ["r²SCAN single point with independent-particle optics (12 atoms, 320 k-points, 171 bands, k·p interpolation between the k-points): 3.8 min on 4 vCPUs (Intel Xeon)."]}}